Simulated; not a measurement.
{"formula": "KVOF3", "space_group": "C2/m", "property": "relaxed structure and formation energy", "method": {"name": "r²SCAN+U (U = 1 eV on V)", "program": "dft", "known_error": "On oxides and halides with a U in our tests, it missed measured formation enthalpies by 0.03 eV per atom and volumes by 1% on average. Its competing phases and elements may have used one too. Put on one zero, their energies agreed within 0.13 meV per atom in nine of ten, but about one magnetic run in fifty ended in another state."}, "notes": ["A learned potential took the relaxation's first steps, and DFT finished it. No distortion of lower symmetry was looked for, except any that an order of spins or orbitals brings, so the crystal may be unstable against one.", "The hull is built from a list of measured and predicted phases of these elements, in the same method. Most of those were relaxed by a learned potential and then loosely by DFT, which in a few left the potential's cell as it was.", "The energies of the metals with a U, and of O₂, F₂ and Cl₂, each have a shift that is fitted to measured formation enthalpies.", "In our tests on fluorides of Cr and Co, the method favoured the metal's higher valence by about 0.2 eV per metal atom, which bears on the energy above the hull.", "A label such as K1 counts that element's sites, in the structure's order.", "The formation energy is relative to bcc K, V's fitted energy, O₂'s fitted energy and F₂'s fitted energy.", "Our list of phases has no other structure of this formula, so none was compared.", "In our tests on five chlorides and bromides, the gap in r²SCAN with a U was up to 1.5 eV too narrow. We have tested no fluoride, whose gap may be several eV too narrow.", "r²SCAN+U can choose the wrong magnetic order, or give one to a crystal that really has none.", "A U can give moments to a compound with one d electron that really has none, as it does the metal SrVO₃, and VO₂, whose ions really pair."], "caution": "Some of these results are doubtful; see the notes after them.", "values": {"formation_energy_eV_per_atom": -3.0, "energy_above_hull_meV_per_atom": 0, "band_gap_eV": 2.53, "gap_is_direct": false, "least_direct_gap_eV": 2.54, "density_g_per_cm3": 3.05, "volume_Å3_per_atom": 14.8, "magnetic_order": "antiferromagnetic", "kind_of_order_is_decided_in_this_method": true, "net_moment_μB_per_formula_unit": 0.0, "dimensions_of_bonding": 3, "is_polar": false, "nearest_neighbours_Å": {"V–O": 1.6, "V–F": 1.87, "K–F": 2.65}, "neighbours": {"K1": "7 F (6 at 2.65 to 2.89 and 1 at 3.29 Å) and 2 O at 2.81 Å [2 more F at 3.73 Å]", "K2": "7 F at 2.65 to 2.88 Å and 2 O at 2.78 Å", "V": "1 O at 1.60 Å and 5 F at 1.87 to 2.20 Å [VOF₅ octahedron, uneven bonds, angles 72 to 105°]", "O": "1 V at 1.60 Å and 2 K at 2.78 and 2.81 Å", "F1": "2 V at 1.97 Å (152° apart) and 2 K at 2.89 and 3.29 Å", "F2": "2 V at 1.99 Å (137° apart) and 2 K at 2.82 and 2.88 Å", "F3": "1 V at 1.87 Å and 3 K (1 at 2.65, 1 at 2.74 and 1 at 2.87 Å)", "F4": "2 V at 1.95 and 2.20 Å (108° apart) and 2 K at 2.65 and 2.82 Å"}, "shortest_distances_of_other_pairs_Å": {"V–V": 3.37, "K–K": 3.72, "K–V": 3.79}, "lowest_mixture_of_other_formulas": [{"formula": "K2VF6", "space_group": "C2/m", "share_of_atoms": 0.75, "formation_energy_eV_per_atom": -3.171, "structure_is_from": "OQMD"}, {"formula": "VO2", "space_group": "P2_1/c", "share_of_atoms": 0.25, "formation_energy_eV_per_atom": -2.465, "structure_is_from": "our own calculations"}], "energy_above_that_mixture_meV_per_atom": -6}, "structure": {"cell": {"a": 13.553, "b": 7.533, "c": 7.187, "beta": 104.49}, "sites": [["K", "4i", 0.11, 0, 0.2639], ["K", "4i", 0.3538, 0, 0.6419], ["V", "8j", 0.1446, 0.254, 0.817], ["O", "8j", 0.0248, 0.2882, 0.7767], ["F", "4i", 0.1401, 0, 0.8805], ["F", "4i", 0.3126, 0, 0.2283], ["F", "8j", 0.1671, 0.1977, 0.5777], ["F", "8j", 0.1895, 0.287, 0.095]], "relaxed_in": "r²SCAN+U (U = 1 eV on V)", "before_relaxation": {"source": "a calculated one from the Materials Project", "space_group": "C2/m", "cell": {"a": 13.877, "b": 7.7, "c": 7.363, "beta": 104.78}, "sites": [["K", "4i", 0.1077, 0, 0.2681], ["K", "4i", 0.3578, 0, 0.6484], ["V", "8j", 0.1458, 0.2537, 0.8178], ["O", "8j", 0.0255, 0.2871, 0.7809], ["F", "4i", 0.1398, 0, 0.8767], ["F", "4i", 0.3143, 0, 0.2266], ["F", "8j", 0.1649, 0.2008, 0.5774], ["F", "8j", 0.1911, 0.2852, 0.0962]]}}, "notes_on_the_results": {"notes": ["Through its 1 O and 5 F, V shares an edge with 1 V, and corners with 2 V (V–F–V 137 to 152°). That count leaves out K.", "Occupations of the d shells' natural orbitals, out of 1 for each spin, with U = 1 eV on V: V, majority 0.99, 0.36, 0.30, 0.29, 0.19 and minority 0.31, 0.24, 0.22, 0.18, 0.08.", "The electrons with a U may settle in several states, and this is the lowest that a search found in this cell.", "The band gap is indirect, from the zone-boundary point k = (0.5, 0.5, 0) to the zone-boundary point k = (0.5, 0.5, −0.5). The least direct gap lies at a point near k = (0.21, 0.49, −0.22). Here k is in the reciprocal axes of the conventional cell."]}, "run_times": {"relaxation_and_ground_state": ["The learned potential PET-OMat, first guess at the structure, which DFT may not use (24 atoms): 10 s on 4 vCPUs (AMD EPYC).", "r²SCAN+U single point, 26 runs (spin-polarised): from 8 s (24 atoms, 30 k-points, light settings) to 78 s (24 atoms, 120 k-points) on 16 vCPUs, summing to 7.3 min.", "r²SCAN+U single point (24 atoms, 30 k-points, light settings): 16 s on 4 vCPUs (AMD EPYC).", "r²SCAN+U search for the lowest filling of the orbitals, 2 runs (24 atoms, 9 k-points, spin-polarised, light settings): 19 to 34 s each on 4 vCPUs (AMD EPYC).", "r²SCAN+U relaxation (24 atoms, 30 k-points, spin-polarised, 6 steps): 23 s on 16 vCPUs (AMD EPYC).", "r²SCAN+U single point with band energies, 2 runs (24 atoms, 120 k-points, spin-polarised): 51 s (bands at 107 k-points) and 75 s (bands at 103 k-points) on 16 vCPUs (AMD EPYC).", "Together these used 2.7 vCPU-hours."]}}